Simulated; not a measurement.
{"formula": "Ca5Al6O14", "space_group": "Cmc2_1", "property": "spin–orbit splittings at the band edges", "method": {"name": "r²SCAN with spin–orbit coupling", "program": "dft", "known_error": "In our tests on 11 semiconductors with no atom heavier than tellurium, r²SCAN's split-off energies were typically 5% under the measured ones (in Carrier and Wei, arXiv:cond-mat/0403409), while its gaps are usually too narrow, and its spin splittings have had only one test against measurement (Sakano et al., arXiv:1205.3005)."}, "notes": ["The bands, and so the gap, were made self-consistent with spin–orbit coupling, with no atom moved.", "Coordinates of k are in the reciprocal axes of the conventional cell.", "The remaining notes are on the crystal's structure and ground state.", "The gap in r²SCAN is typically 20 to 30% too narrow, by our tests."], "structure": {"cell": {"a": 11.264, "b": 10.977, "c": 10.283}, "sites": [["Ca", "4a", 0, 0.0245, 0], ["Ca", "8b", 0.1416, 0.3182, 0.0423], ["Ca", "8b", 0.1586, 0.3936, 0.4917], ["Al", "4a", 0, 0.201, 0.3019], ["Al", "4a", 0, 0.4988, 0.7785], ["Al", "8b", 0.1435, 0.1459, 0.7325], ["Al", "8b", 0.2442, 0.0985, 0.2657], ["O", "4a", 0, 0.1272, 0.6737], ["O", "4a", 0, 0.1987, 0.1329], ["O", "4a", 0, 0.3544, 0.3528], ["O", "4a", 0, 0.4929, 0.1093], ["O", "8b", 0.1271, 0.4358, 0.8562], ["O", "8b", 0.1263, 0.1317, 0.3703], ["O", "8b", 0.1593, 0.1488, 0.9015], ["O", "8b", 0.2152, 0.2767, 0.6656], ["O", "8b", 0.2261, 0.0249, 0.6566]], "relaxed_in": "r²SCAN", "starting_structure": "a measured one from the Crystallography Open Database"}, "values": {"r²SCAN_gap_without_the_coupling_eV": 4.99, "r²SCAN_gap_with_the_coupling_eV": 4.99, "valence_top_at": "near k = (0.54, 0, 0)", "conduction_bottom_at": "Γ", "valence_spin_splitting_meV": 1, "conduction_spin_splitting_meV": 0, "conduction_spin_splitting_coefficient_α_eV_Å": "under 0.05"}, "ground_state": {"method": "r²SCAN", "program": "dft", "energy_above_hull_meV_per_atom": 0, "magnetic_order": "none"}, "notes_on_the_results": {"notes": ["Without the coupling, neither edge is a threefold level that lies clear of the other bands, so no split-off energy is given.", "Spins at the valence edge: the band's two branches lie within 1 meV of each other. The edge is a valley away from the k-points at which time reversal makes them meet, so it has no Rashba coefficient.", "Spins at the conduction edge: the band's two branches lie within 1 meV of each other. Near Γ they have no splitting that is linear in k, or one with a coefficient under 0.05 eV Å."]}, "run_times": {"this_property": ["r²SCAN+SOC single point with band energies (50 atoms, 16 k-points, with a search for the band edges): 71 min on 16 vCPUs (Intel Xeon)."]}}